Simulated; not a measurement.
{"formula": "Pd8AsP2", "space_group": "Cm", "property": "electric field gradients and quadrupole couplings", "method": {"name": "r²SCAN", "program": "dft", "known_error": "In our tests on 74 crystals, 83 quadrupole couplings of various elements lay typically 10% from the measured ones, and within 25% four times in five, though small ones can be far off."}, "notes": ["The gradients are for atoms at rest. Vzz is the tensor's principal value of largest size. A coupling is the size of eQVzz/h, for the isotope's tabulated quadrupole moment Q (Stone, IAEA, INDC(NDS)-0833, 2021). A site's number counts its element's sites in the structure's order."], "caution": "Some of these results are doubtful; see the notes after them.", "values": {"sites": {"Pd1": {"Vzz_1e21_V_per_m2": null}, "Pd2": {"Vzz_1e21_V_per_m2": null}, "Pd3": {"Vzz_1e21_V_per_m2": null}, "Pd4": {"Vzz_1e21_V_per_m2": null}, "Pd5": {"Vzz_1e21_V_per_m2": null}, "As": {"Vzz_1e21_V_per_m2": 6.4, "asymmetry": 0.08, "Vzz_axis": "at 80° to its shortest bond (to Pd)", "isotope": "75As", "quadrupole_coupling_size_MHz": 48.2, "highest_NQR_line_MHz": 24.1}, "P": {"Vzz_1e21_V_per_m2": -1.3, "asymmetry": 0.28}}}, "structure": {"cell": {"a": 7.283, "b": 10.625, "c": 4.432, "beta": 105.58}, "sites": [["Pd", "2a", 0, 0, 0], ["Pd", "2a", 0.2537, 0, 0.6347], ["Pd", "4b", 0.1168, 0.2633, 0.814], ["Pd", "4b", 0.3203, 0.3688, 0.4112], ["Pd", "4b", 0.4189, 0.1332, 0.2136], ["As", "2a", 0.628, 0, 0.915], ["P", "4b", 0.122, 0.1784, 0.3216]], "relaxed_in": "r²SCAN", "starting_structure": "a calculated one from the Alexandria database"}, "ground_state": {"method": "r²SCAN", "program": "dft", "energy_above_hull_meV_per_atom": 44, "magnetic_order": "none"}, "notes_on_the_results": {"notes": ["In 10²¹ V/m², Vzz comes out as −6.49 (asymmetry 0.61) at Pd1, −7.28 (asymmetry 0.50) at Pd2, −4.84 (asymmetry 0.29) at Pd3, +2.87 (asymmetry 0.22) at Pd4 and +4.09 (asymmetry 0.54) at Pd5. That isn't given as a value, since it's what is left of large parts that cancel, on which our codes have disagreed.", "By Löwdin's projections, As's p orbital along the axis of Vzz holds 1.14 electrons, and the two across it 1.20 each on average. These counts move charge from anions to cations, so they compare only between sites with like neighbours, and to about 0.03 electron. In our tests an imbalance of under 0.2 electron followed the gradient poorly.", "At P, a coarser mesh of k-points may change the gradient by up to a quarter, or by 0.04 × 10²¹ V/m² where it is small."]}, "run_times": {"this_property": ["r²SCAN single point with electric field gradients, 2 runs (11 atoms): 23 s (1,152 k-points) and 32 s (588 k-points) on 16 vCPUs.", "r²SCAN single point (11 atoms, 588 k-points): 17 s on 16 vCPUs (AMD EPYC).", "Together these used 19 vCPU-minutes."]}}